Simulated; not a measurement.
{"formula": "Zr4Pt2O", "space_group": "I4/mmm", "property": "optical response and colour of a metal", "method": {"name": "r²SCAN", "program": "dft", "known_error": "In our tests on 21 metals, its reflectance near 633 nm missed the measured one by 4 percentage points in the median, but by 19 to 28 in copper, TiN and AuAl₂, and in an earlier test by 38 in VN."}, "notes": ["The spectrum is that of independent particles, without local fields or spin–orbit coupling. The free electrons' damping isn't calculated, but taken as 0.1 eV. The transitions between bands are smeared by 0.1 eV, and their lifetimes, which would smooth peaks and dips, are left out.", "A reflectance is a flat surface's at normal incidence, and the colour is that of its mirror reflection in daylight. They and ε are means over polarisations. The film is free-standing and has that mean ε, and the sunlight is AM1.5G. The sphere is far smaller than the wavelength, and a value for a range is a mean over photon energy.", "The lowest plasmon is taken as the first energy at which ε₁ rises through zero with an ε₂ under 2, or under 5 if that zero is sharp. The strongest peak of energy loss can lie far higher. Over 8 eV ε₁ often grazes zero, so the plasmon can be many eV wide, and another zero could have counted. Its energy hasn't been tested against measurement."], "values": {"unscreened_plasma_energy_of_free_electrons_eV": 2.29, "least_unscreened_plasma_energy_over_polarisations_eV": 1.55, "polarisation_of_plasmon_and_onset": "across c", "lowest_plasmon_eV": 13.58, "interband_onset_eV": null, "reflectance_percent": {"450 nm": 49, "550 nm": 49, "633 nm": 50, "650 nm": 51}, "permittivity_at_633_nm": {"ε1": 2.4, "ε2": 18}, "interband_ε2": {"0.5 eV": 35, "0.75 eV": 28, "1 eV": 44, "1.25 eV": 34, "1.5 eV": 27, "2 eV": 18, "3 eV": 13, "5 eV": 12}, "colour_CIELAB": {"L*": 76, "a*": 0, "b*": 0, "C*": 0}, "sunlight_absorbed_by_an_opaque_piece_percent": 46, "daylight_through_a_10_nm_film_percent": 24, "width_of_hyperbolic_range_eV": 0.0, "absorption_of_a_small_sphere_in_water_um2_per_um3": {"400 to 700 nm": 15, "700 to 1350 nm": 4.6}, "mean_interband_ε2_from_800_to_2500_nm": 33}, "structure": {"cell": {"a": 4.312, "c": 14.005}, "sites": [["Zr", "4c", 0, 0.5, 0], ["Zr", "4e", 0, 0, 0.1851], ["Pt", "4e", 0, 0, 0.366], ["O", "2a", 0, 0, 0]], "relaxed_in": "r²SCAN", "starting_structure": "a calculated one from the Alexandria database"}, "ground_state": {"method": "r²SCAN", "program": "dft", "energy_above_hull_meV_per_atom": 87, "magnetic_order": "none"}, "notes_on_the_results": {"notes": ["The free electrons' plasma energy is 2.29 eV (2.6 across c and 1.6 along c). The plasmon is given for light polarised across c, where the crystal conducts best. That polarisation's ε₁ first rises through zero at 0.57 eV, but with an ε₂ of 39 that is too damped to count as a plasmon. The lowest zero that is sharp, or has little loss, is the plasmon at 13.58 eV.", "Up to 8 eV, the mean ε₂ of the transitions between bands has local peaks of 44 at 1.0 eV and 13 at 4.9 eV. For light polarised across c, the ε₂ of the transitions between bands is already over 1 at 0.3 eV, the lowest energy that is looked at, so no onset is given. A clear window, in which it stays under 1 just above the plasmon, is looked for only where the plasmon lies under 5 eV.", "Between 0.5 and 5 eV, a small sphere of it in water absorbs with its most prominent peak at 3.44 eV, where its cross-section for each volume is 33 μm² per μm³ and ε is 0.56 + 8.5i. By 5 eV that cross-section has risen further, to 47. The sphere's plasmon needs ε₁ near −3.5 and a small ε₂.", "From 2.57 eV to 3.00 eV, ε₁ is negative for one polarisation and positive for another, and that is the widest of several such stretches. But to count as hyperbolic it has to be larger in size than ε₂ in both, and no such range is 0.05 eV wide. Within that stretch it comes nearest at 2.80 eV, where ε is 1.2 + 14i across c and −2.8 + 15i along c.", "The remaining notes are on the crystal's structure and ground state.", "Another structure of this formula, one built by analogy with a form of Zr₄Pd₂O, in space group Fd-3m, lies 76 meV per atom below the crystal."]}, "run_times": {"this_property": ["r²SCAN single point with independent-particle optics (7 atoms, 512 k-points, 115 bands, k·p interpolation between the k-points): 85 s on 4 vCPUs (Intel Xeon)."]}}